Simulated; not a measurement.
{"formula": "Ti6Zn7", "space_group": "R-3m", "property": "relaxed structure and formation energy", "method": {"name": "r²SCAN", "program": "dft", "known_error": "On alloys and other crystals with few anions or none in our tests, it missed measured formation enthalpies by 0.05 eV per atom and volumes by 1.5% on average. Its competing phases and elements may have used any of our builds. Put on one zero, their energies agreed within 0.13 meV per atom in nine of ten, but about one magnetic run in fifty ended in another state."}, "notes": ["A learned potential took the relaxation's first steps, and DFT finished it. No distortion of lower symmetry was looked for, except any that an order of spins or orbitals brings, so the crystal may be unstable against one.", "The hull is built from a list of measured and predicted phases of these elements, in the same method. Most of those were relaxed by a learned potential and then loosely by DFT, which in a few left the potential's cell as it was.", "In our tests the cohesive energies of 22 transition metals missed by 0.4 eV per atom on average, and a compound carries its elements' errors in proportion.", "The states at the Fermi level are averaged over about 0.1 eV.", "A label such as Ti1 counts that element's sites, in the structure's order.", "The formation energy is relative to ω-Ti (lower in r²SCAN than its usual form) and hcp Zn.", "Our list of phases has no other structure of this formula, so none was compared.", "r²SCAN can give a metal moments that are too large, or that the real one lacks, and can choose the wrong order."], "caution": "Some of these results are doubtful; see the notes after them.", "values": {"formation_energy_eV_per_atom": -0.252, "energy_above_hull_meV_per_atom": 17, "cohesive_energy_eV_per_atom": 3.21, "band_gap_eV": 0.0, "states_at_fermi_level_per_eV_per_atom": 0.6, "unenhanced_sommerfeld_coefficient_mJ_per_K2_per_mol_of_atoms": 1.4, "density_g_per_cm3": 6.29, "volume_Å3_per_atom": 15.13, "magnetic_order": "antiferromagnetic", "kind_of_order_is_decided_in_this_method": false, "net_moment_μB_per_formula_unit": 0.0, "dimensions_of_bonding": 3, "is_polar": false, "nearest_neighbours_Å": {"Ti–Ti": 2.44, "Zn–Zn": 2.47, "Ti–Zn": 2.79}, "neighbours": {"Ti1": "6 Zn at 2.86 Å and 9 Ti (3 at 2.89, 3 at 3.13 and 3 at 3.14 Å)", "Ti2": "4 Ti (1 at 2.85 and 3 at 3.04 Å) and 12 Zn (3 at 2.92, 3 at 2.93 and 6 at 2.97 Å)", "Ti3": "8 Ti (1 at 2.44 and 7 at 2.85 to 3.14 Å) and 6 Zn at 2.79 Å", "Zn1": "6 Zn at 2.54 Å and 6 Ti at 2.93 Å [icosahedron]", "Zn2": "5 Zn (2 at 2.47, 2 at 2.53 and 1 at 2.54 Å) and 7 Ti at 2.79 to 2.97 Å [icosahedron]"}, "lowest_mixture_of_other_formulas": [{"formula": "TiZn", "space_group": "P4/mmm", "share_of_atoms": 0.769, "formation_energy_eV_per_atom": -0.263, "structure_is_by_analogy": true}, {"formula": "TiZn2", "space_group": "P6_3/mmc", "share_of_atoms": 0.231, "formation_energy_eV_per_atom": -0.29, "structure_is_from": "the Materials Project"}], "energy_above_that_mixture_meV_per_atom": 17}, "structure": {"cell": {"a": 4.999, "c": 27.272}, "sites": [["Ti", "6c", 0, 0, 0.1662], ["Ti", "6c", 0, 0, 0.3508], ["Ti", "6c", 0, 0, 0.4552], ["Zn", "3a", 0, 0, 0], ["Zn", "18h", 0.1647, 0.8353, 0.7428]], "relaxed_in": "r²SCAN", "before_relaxation": {"source": "a calculated one from the Open Quantum Materials Database", "space_group": "R-3m", "cell": {"a": 5.021, "c": 27.381}, "sites": [["Ti", "6c", 0, 0, 0.166], ["Ti", "6c", 0, 0, 0.3502], ["Ti", "6c", 0, 0, 0.4564], ["Zn", "3a", 0, 0, 0], ["Zn", "18h", 0.1646, 0.8354, 0.7429]]}}, "notes_on_the_results": {"notes": ["The relaxed crystal is itself among the listed phases, one from OQMD.", "The magnetic order is undecided, since the lowest states are too close to rank with confidence."]}, "run_times": {"relaxation_and_ground_state": ["The learned potential PET-MAD, first guess at the structure, which DFT may not use (13 atoms): 11 s on 4 vCPUs (AMD EPYC).", "r²SCAN single point, 4 runs (13 atoms): from 12 s (256 k-points, light settings) to 23 s (256 k-points, spin-polarised, light settings) on 4 vCPUs, summing to 75 s.", "r²SCAN single point, 5 runs (spin-polarised): from 11 s (26 atoms, 128 k-points, light settings) to 51 s (52 atoms, 64 k-points, light settings) on 16 vCPUs (AMD EPYC), summing to 2.1 min.", "r²SCAN single point (26 atoms, 256 k-points, spin-polarised): 3 s on one H100 GPU.", "r²SCAN relaxation (13 atoms, 242 k-points, spin-polarised, 7 steps): 4 s on one H100 GPU.", "r²SCAN relaxation (26 atoms, 121 k-points, spin-polarised, 6 steps): 85 s on 4 vCPUs (Intel Xeon 6975P-C).", "r²SCAN single point, 8 runs (spin-polarised, light settings): from 70 s (13 atoms, 256 k-points) to 8.6 min (26 atoms, 128 k-points) on 4 vCPUs, summing to 31 min.", "r²SCAN single point, 4 runs (26 atoms, 128 k-points, spin-polarised, light settings): 32 s to 3.1 min each on 16 vCPUs (AMD EPYC), summing to 5.0 min.", "r²SCAN single point, with its SCF unconverged (26 atoms, 128 k-points, spin-polarised, light settings): 6.1 min on 4 vCPUs (Intel Xeon 6975P-C).", "r²SCAN relaxation (13 atoms, 242 k-points, spin-polarised, 5 steps): 7.8 min on 4 vCPUs (Intel Xeon 6975P-C).", "r²SCAN single point with band energies (26 atoms, 256 k-points, bands at 88 k-points, spin-polarised): 35 s on 16 vCPUs (AMD EPYC).", "Together these used 5.3 vCPU-hours and 8 s of an H100."]}}